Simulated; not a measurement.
{"material": "amorphous HfO₂", "defect": "Co in place of Hf", "method": "These results are calculated by density functional theory, in the hybrid HSE06 unless a key names another functional. The film is modelled by 6 periodic cells, with no surface, which were chosen from 12 for a low energy and a wide gap. First the learned potential PET-MAD-S 1.6 quenched them from the melt at about 70 K/ps, with springs to keep hot anions from pairing. r²SCAN then aged each by keeping whichever of over 100 local disturbances lowered it, and r²SCAN+rVV10 relaxed it to zero stress. Plain r²SCAN then relaxed its atoms once more. Each site is a random Hf atom of a cell. The film only relaxes about the defect, and isn't melted or annealed with it, so an impurity that was there during growth may be bonded otherwise. Our plane-wave PAW DFT code relaxed each charge at fixed volume and spin, first in r²SCAN (500 eV) from distorted starts and from the neighbouring charges' structures, and then in HSE06 (450 eV) from the best of those, at Γ. Spin–orbit coupling and zero-point motion are left out. Charged cells have Kumagai and Oba's correction, and vertical levels that of Gake et al., both in our own code, with the film's dielectric constants from perturbation theory in r²SCAN, at Γ in one to three of its cells.", "known_error": "In our tests, mostly on vacancies, H and main-group guests in oxides and nitrides, a site's thermodynamic level in HSE06 moved by 0.05 eV in VASP at the same structures (root mean square), by 0.2 in a cell four times as large, and by 0.2 with 60% more starts, which moved a mean of six sites by 0.1. Most hardly moved, and a few by 1 eV or more. Those starts moved HSE06's vertical levels by 0.4 eV, and formation energies in both HSE06 and r²SCAN by 0.2, apart from two sites in Si₃N₄. Where we compared them, HSE06's gaps of such cells lay from about 1.5 eV under measured ones (SiO₂ and AlN) to about 1 over (Nb₂O₅), so whether a level near an edge is in a real film's gap isn't settled.", "check_against_measurements": "In HSE06, eleven vertical levels in amorphous oxides were 0.9 eV from measured absorption, photoemission and detrapping energies (root mean square), which misses our bar of 0.6, though an absorption also has the attraction that these leave out. The error in a change was 1.2 eV, against 2.1 for predicting none. HSE06's thermodynamic levels in two silicate glasses failed against redox potentials in melts: under 80% of pairs were in order, and changes were worse than predicting none. A melt compensates each charge and these cells don't, and the errors follow the defect's charge, by about 1 eV for each unit.", "definitions": "A level is the Fermi level at which two relaxed charges are equal in energy, whatever barrier lies between them. A vertical level keeps the atoms of its first charge, and has no attraction between electron and hole. Each method's edges are its own highest filled and lowest empty levels of the same cell with nothing added. They can be tail states, and they and the film's own traps can lie on the miscoordinated atoms that a fast quench leaves. U is the level at which a charge gains an electron less that at which it loses one. It is given only at sites where every carrier is on or beside the defect, and the spin on the Co changes in both steps with no bond between anions made or broken, so its mean needn't be the difference of the mean levels. A carrier counts as spread if under about half of it lies in a sphere of 15 atoms' volume. So small a cell can't hold a shallow, hydrogen-like state. A state with no unpaired electron is spin-restricted. Each method has its own state of each charge, which is the lowest that it found, except that one with a spread carrier has to be 0.7 eV lower to count, and one with a carrier trapped elsewhere 0.5 eV. Charges that weren't tried can be lower, as the film itself can trap further carriers. A bond is any contact within 0.45 Å of the covalent radii's sum that no third atom bridges at over 80°. Formation energies have the Fermi level at the method's own valence edge, and exchange atoms with fcc Co and hcp Hf. They leave out what the glass itself gained, where undoing the defect shows a gain. If the Co held all the change, its formal valence would be the charge plus 4. An atom's spin or share is that in its Voronoi cell.", "charges_tried": ["+1", "0", "−1", "−2", "−3"], "site": "5 of 6", "place_angstrom": [2.74, 8.35, 3.7], "bonds_of_the_Hf_that_was_there_in_r2scan": "O at 2.04, O at 2.08, O at 2.12, O at 2.19, O at 2.19, O at 2.25, O at 2.25 Å", "the_host_cells_atoms_by_number_of_bonds_in_r2scan": {"Hf": {"5": 1, "6": 17, "7": 16, "8": 1, "9": 1}, "O": {"2": 2, "3": 48, "4": 22}}, "structure_before_relaxing_made_from_the_r2scan_host": {"lattice_angstrom": [[11.121, 0.202, -0.323], [0.203, 11.042, -0.149], [-0.323, -0.149, 10.817]], "positions_angstrom": {"Hf1": [4.98, 5.27, 3.17], "Hf2": [10.66, 5.91, 9.07], "Hf3": [10.78, 9.32, 4.62], "Hf4": [8.72, 0.39, 9.89], "Hf5": [2.32, 7.56, 9.04], "Hf6": [1.1, 0.61, 3.82], "Hf7": [5.89, 2.84, 9.09], "Hf8": [9.4, 3.11, 7.99], "Hf9": [2.0, 3.44, 8.98], "Hf10": [10.93, 4.09, 4.29], "Hf11": [3.6, 10.79, 1.56], "Hf12": [7.27, 9.58, 3.83], "Hf13": [7.41, 6.51, 8.43], "Hf14": [3.95, 2.83, 0.96], "Hf15": [3.06, 3.45, 5.33], "Hf16": [5.07, 8.08, 0.46], "Hf17": [4.77, 7.04, 6.09], "Hf18": [9.9, 5.91, 1.85], "Hf19": [1.32, 6.04, 6.31], "Hf20": [1.15, 1.34, 0.29], "Hf21": [9.69, 2.65, 1.61], "Hf22": [10.43, 8.99, 8.41], "Hf23": [6.66, 0.23, 1.15], "Hf24": [2.11, 5.66, 0.87], "Hf25": [8.87, 1.4, 5.24], "Hf26": [3.83, 10.67, 5.91], "Hf27": [0.79, 0.04, 7.75], "Hf28": [7.2, 9.42, 6.94], "Hf29": [5.41, 1.33, 4.02], "Hf30": [8.52, 8.48, 0.38], "Hf31": [6.93, 5.32, 0.62], "Hf32": [4.43, 10.72, 9.2], "Hf33": [6.43, 3.91, 5.71], "Hf34": [0.59, 8.79, 1.26], "Hf35": [8.18, 6.65, 5.09], "O36": [8.67, 4.35, 1.07], "O37": [10.14, 7.97, 1.64], "O38": [5.57, 1.1, 10.1], "O39": [9.6, 5.77, 3.84], "O40": [1.12, 7.64, 5.08], "O41": [0.56, 7.69, 10.29], "O42": [5.56, 6.47, 1.66], "O43": [5.19, 10.17, 0.38], "O44": [9.01, 8.42, 4.2], "O45": [1.25, 2.38, 4.8], "O46": [3.94, 3.25, 9.78], "O47": [5.96, 7.8, 7.59], "O48": [0.91, 9.47, 3.23], "O49": [6.46, 4.76, 9.46], "O50": [1.7, 5.43, 9.55], "O51": [2.92, 0.15, 7.9], "O52": [0.31, 6.98, 7.92], "O53": [10.58, -0.02, 9.11], "O54": [3.12, 10.57, 3.61], "O55": [3.07, 6.75, 7.3], "O56": [9.07, 7.45, 9.44], "O57": [3.5, 6.95, 0.02], "O58": [9.49, 2.67, 3.74], "O59": [3.82, 1.52, 5.39], "O60": [0.0, 3.83, 8.78], "O61": [4.81, 3.33, 3.99], "O62": [5.56, 10.47, 4.6], "O63": [1.73, 7.18, 2.15], "O64": [0.06, 5.55, 0.54], "O65": [4.97, 1.23, 2.02], "O66": [7.13, 9.21, 1.81], "O67": [4.55, 5.03, 5.66], "O68": [10.21, 1.58, 6.78], "O69": [8.44, 3.38, 6.28], "O70": [6.57, 8.01, 5.03], "O71": [6.51, 7.24, 10.26], "O72": [10.36, 2.31, -0.39], "O73": [5.53, 10.49, 7.42], "O74": [10.8, 5.14, 6.0], "O75": [7.87, 2.03, 8.84], "O76": [2.0, 3.34, 0.27], "O77": [7.16, 0.42, 3.14], "O78": [8.53, 7.67, 6.91], "O79": [7.39, 10.06, 10.35], "O80": [1.75, 4.89, 4.66], "O81": [3.7, 8.69, 5.56], "O82": [8.36, -1.0, 8.35], "O83": [6.99, 5.67, 6.59], "O84": [2.42, 1.56, 2.18], "O85": [3.38, 4.58, 2.01], "O86": [4.05, 6.82, 4.01], "O87": [1.18, 1.61, 9.02], "O88": [6.84, 5.29, 4.09], "O89": [5.77, 3.83, 1.31], "O90": [3.92, 8.78, 2.04], "O91": [2.39, 3.99, 7.09], "O92": [8.87, 5.04, 8.53], "O93": [8.27, 1.39, 0.86], "O94": [10.12, 9.84, -0.04], "O95": [8.08, 10.58, 5.48], "O96": [11.11, 1.24, 1.8], "O97": [1.44, 9.28, 8.47], "O98": [1.82, 10.35, 0.72], "O99": [5.49, 3.0, 7.24], "O100": [10.67, 9.74, 6.53], "O101": [1.69, 10.79, 5.66], "O102": [6.91, 2.06, 5.01], "O103": [10.45, 11.26, 4.11], "O104": [3.31, 0.96, -0.1], "O105": [8.13, 6.72, 1.45], "O106": [3.96, 8.71, 9.39], "O107": [11.02, 4.19, 2.27], "Co108": [2.74, 8.35, 3.7]}}, "gap_in_hse06_ev": 5.72, "gap_in_r2scan_ev": 4.56, "levels": [{"charges": "+1/0", "above_valence_edge_in_hse06_ev": 2.02, "below_conduction_edge_in_hse06_ev": 3.69, "above_valence_edge_in_r2scan_ev": 0.52, "notes_on_hse06": ["Here the spin changes on the atoms beside the Co, and hardly on the Co itself."]}, {"charges": "0/−1", "above_valence_edge_in_hse06_ev": 0.75, "below_conduction_edge_in_hse06_ev": 4.97, "above_valence_edge_in_r2scan_ev": 0.53, "notes_on_hse06": ["Here the spin changes on the atoms beside the Co, and hardly on the Co itself."]}, {"charges": "−1/−2", "above_valence_edge_in_hse06_ev": 1.92, "below_conduction_edge_in_hse06_ev": 3.8, "above_valence_edge_in_r2scan_ev": 1.55}, {"charges": "−2/−3", "above_valence_edge_in_hse06_ev": 5.13, "below_conduction_edge_in_hse06_ev": 0.59, "above_valence_edge_in_r2scan_ev": 3.79}, {"charges": "+1/−1", "above_valence_edge_in_hse06_ev": 1.38, "below_conduction_edge_in_hse06_ev": 4.33, "above_valence_edge_in_r2scan_ev": 0.53}], "vertical_levels": [{"from_charge": "+1", "to_charge": "0", "above_valence_edge_in_hse06_ev": 2.67, "below_conduction_edge_in_hse06_ev": 3.05}, {"from_charge": "0", "to_charge": "−1", "above_valence_edge_in_hse06_ev": 2.22, "below_conduction_edge_in_hse06_ev": 3.49}, {"from_charge": "−1", "to_charge": "−2", "above_valence_edge_in_hse06_ev": 3.04, "below_conduction_edge_in_hse06_ev": 2.68}, {"from_charge": "−2", "to_charge": "−1", "above_valence_edge_in_hse06_ev": 0.81, "below_conduction_edge_in_hse06_ev": 4.91}, {"from_charge": "−2", "to_charge": "−3", "above_valence_edge_in_hse06_ev": 6.08, "below_conduction_edge_in_hse06_ev": -0.36, "notes_on_hse06": ["Here it lies within the conduction band."]}, {"from_charge": "−3", "to_charge": "−2", "above_valence_edge_in_hse06_ev": 3.92, "below_conduction_edge_in_hse06_ev": 1.8}], "u_by_charge_in_hse06_ev": {"−2": 3.21}, "states_in_hse06": [{"charge": "+1", "unpaired_electrons": 4, "carriers": "on or beside the defect", "lowest_of_the_charges_tried_at_fermi_levels": "below 1.38 eV", "formation_energy_in_r2scan_ev": 9.21, "correction_included_in_hse06_ev": -0.13, "bonds_of_the_added_Co": "O at 1.80, O at 1.93, O at 1.93, O at 1.96, O at 2.29 Å", "new_bonds_between_anions": ["O37–O63 at 1.44 Å"], "atoms_with_most_spin": [{"atom": "Co108", "spin": 3.19}, {"atom": "O86", "spin": 0.23, "from_the_added_atom_angstrom": 1.8, "bonds": "Co at 1.80, Hf at 1.99, Hf at 2.23 Å"}, {"atom": "O40", "spin": 0.18, "from_the_added_atom_angstrom": 1.9, "bonds": "Co at 1.93, Hf at 2.07, Hf at 2.09 Å"}, {"atom": "O81", "spin": 0.14, "from_the_added_atom_angstrom": 2.0, "bonds": "Co at 1.96, Hf at 2.00, Hf at 2.07 Å"}], "other_minima": [{"uncorrected_energy_over_this_in_hse06_ev": 1.21, "unpaired_electrons": 4, "carriers": "some trapped elsewhere in the film"}, {"uncorrected_energy_over_this_in_hse06_ev": 1.57, "unpaired_electrons": 4}, {"uncorrected_energy_over_this_in_hse06_ev": 1.84, "unpaired_electrons": 2}, {"uncorrected_energy_over_this_in_hse06_ev": 1.97, "unpaired_electrons": 4}], "unpaired_electrons_tried_in_either_method": [0, 2, 4], "starts": {"HSE06": 7, "r²SCAN": 30}, "largest_force_ev_per_angstrom": 0.046, "relaxed_positions_of_atoms_that_moved_over_0.15_angstrom": {"Hf1": [4.87, 5.39, 3.24], "Hf3": [10.78, 9.14, 4.37], "Hf4": [8.58, 0.72, 9.58], "Hf7": [5.89, 3.02, 9.23], "Hf8": [9.35, 3.58, 7.48], "Hf9": [1.87, 3.32, 8.91], "Hf10": [10.73, 3.82, 4.46], "Hf12": [7.31, 9.39, 3.75], "Hf13": [7.28, 6.7, 8.41], "Hf18": [10.06, 5.74, 2.02], "Hf19": [1.26, 5.84, 6.45], "Hf22": [10.04, 8.96, 7.94], "Hf24": [2.16, 5.53, 0.68], "Hf25": [8.77, 1.13, 4.83], "Hf27": [0.82, -0.15, 7.8], "Hf28": [6.91, 9.57, 6.7], "Hf31": [7.06, 5.46, 0.6], "Hf33": [6.27, 3.96, 5.7], "Hf34": [1.1, 8.71, 1.43], "Hf35": [8.12, 6.44, 5.16], "O37": [11.44, 7.32, 2.37], "O38": [5.74, 1.06, 9.98], "O39": [9.65, 5.62, 4.01], "O40": [1.09, 7.54, 5.28], "O41": [0.88, 7.38, 10.62], "O44": [9.01, 8.19, 3.99], "O46": [3.84, 3.12, 9.61], "O47": [5.86, 8.05, 7.62], "O48": [1.37, 9.38, 3.45], "O49": [6.56, 4.96, 9.44], "O50": [1.64, 5.35, 9.39], "O51": [2.84, -0.07, 7.98], "O52": [0.16, 6.93, 7.96], "O53": [10.27, -0.2, 8.9], "O54": [3.52, 11.01, 3.61], "O56": [9.15, 7.67, 9.44], "O57": [3.66, 6.7, -0.11], "O58": [9.27, 2.58, 3.55], "O59": [3.98, 1.67, 5.59], "O60": [-0.21, 3.77, 8.99], "O62": [5.75, 10.46, 4.85], "O63": [1.71, 6.86, 2.46], "O67": [4.37, 5.06, 5.44], "O68": [9.93, 2.1, 6.15], "O69": [8.27, 4.37, 5.92], "O72": [10.39, 2.08, -0.35], "O73": [5.43, 10.71, 7.41], "O74": [10.81, 4.77, 6.25], "O75": [7.98, 2.38, 8.58], "O79": [7.82, 10.21, 10.43], "O80": [1.55, 4.84, 4.74], "O82": [8.06, -0.86, 8.12], "O83": [6.49, 5.89, 6.66], "O84": [2.51, 1.66, 2.07], "O85": [3.53, 4.6, 1.89], "O86": [4.03, 7.01, 4.03], "O87": [1.07, 1.48, 9.02], "O88": [6.72, 5.39, 4.05], "O89": [5.9, 3.76, 0.68], "O90": [3.57, 8.8, 1.73], "O92": [8.84, 5.37, 8.37], "O93": [8.16, 1.61, 0.7], "O94": [10.31, 9.3, 1.08], "O95": [8.27, 10.34, 5.27], "O96": [11.21, 1.33, 1.89], "O97": [1.21, 9.13, 8.54], "O99": [5.54, 3.28, 7.37], "O100": [10.71, 9.75, 6.24], "O101": [1.76, 10.98, 5.7], "O102": [6.92, 2.06, 5.17], "O103": [10.55, 11.09, 3.88], "O105": [8.51, 6.83, 1.38], "O107": [11.01, 4.03, 2.41], "Co108": [2.59, 8.08, 4.2]}}, {"charge": "0", "unpaired_electrons": 5, "carriers": "on or beside the defect", "formation_energy_in_r2scan_ev": 9.73, "bonds_of_the_added_Co": "O at 1.91, O at 1.98, O at 2.00, O at 2.00, O at 2.11, O at 2.33 Å", "atoms_with_most_spin": [{"atom": "Co108", "spin": 3.25}, {"atom": "O86", "spin": 0.71, "from_the_added_atom_angstrom": 2.0, "bonds": "Co at 1.98, Hf at 2.06, Hf at 2.26 Å"}, {"atom": "O67", "spin": 0.3, "from_the_added_atom_angstrom": 3.7, "bonds": "Hf at 2.10, Hf at 2.20, Hf at 2.33, Hf at 2.53 Å"}, {"atom": "O63", "spin": 0.21, "from_the_added_atom_angstrom": 1.9, "bonds": "Co at 1.91, Hf at 2.06, Hf at 2.22 Å"}], "other_minima": [{"uncorrected_energy_over_this_in_hse06_ev": 0.28, "unpaired_electrons": 3}, {"uncorrected_energy_over_this_in_hse06_ev": 0.3, "unpaired_electrons": 1}, {"uncorrected_energy_over_this_in_hse06_ev": 2.54, "unpaired_electrons": 5, "carriers": "some trapped elsewhere in the film"}], "unpaired_electrons_tried_in_either_method": [1, 3, 5], "starts": {"HSE06": 4, "r²SCAN": 36}, "largest_force_ev_per_angstrom": 0.038, "relaxed_positions_of_atoms_that_moved_over_0.15_angstrom": {"Hf1": [5.01, 5.17, 3.0], "Hf3": [10.77, 9.12, 4.47], "Hf4": [8.63, 0.67, 9.65], "Hf8": [9.38, 3.53, 7.46], "Hf10": [10.73, 3.88, 4.42], "Hf12": [7.28, 9.42, 3.81], "Hf13": [7.27, 6.62, 8.43], "Hf18": [10.0, 5.95, 1.99], "Hf19": [1.25, 5.9, 6.4], "Hf22": [10.18, 9.01, 8.27], "Hf23": [6.8, 0.3, 1.19], "Hf25": [8.76, 1.16, 4.8], "Hf27": [0.83, -0.15, 7.76], "Hf28": [7.02, 9.47, 6.83], "Hf30": [8.73, 8.56, 0.38], "Hf31": [7.04, 5.45, 0.63], "Hf33": [6.27, 4.0, 5.64], "Hf34": [0.8, 8.77, 1.27], "Hf35": [8.12, 6.46, 5.19], "O37": [10.29, 8.12, 1.77], "O38": [5.74, 1.09, 9.95], "O39": [9.64, 5.7, 3.97], "O40": [1.03, 7.45, 5.09], "O41": [0.85, 7.36, 10.58], "O42": [5.68, 6.56, 1.71], "O43": [5.36, 10.2, 0.38], "O44": [8.95, 8.23, 4.19], "O47": [5.81, 7.98, 7.64], "O48": [1.19, 9.38, 3.31], "O51": [2.87, -0.21, 7.91], "O53": [10.24, 0.11, 8.59], "O54": [3.37, 11.01, 3.61], "O57": [3.65, 6.78, -0.05], "O58": [9.29, 2.6, 3.51], "O59": [3.91, 1.58, 5.58], "O60": [-0.15, 3.73, 8.92], "O63": [1.8, 7.06, 2.28], "O66": [7.28, 9.29, 1.81], "O67": [4.27, 5.15, 5.41], "O68": [9.97, 2.15, 6.06], "O69": [8.27, 4.36, 5.93], "O72": [10.43, 2.1, -0.37], "O73": [5.48, 10.63, 7.37], "O74": [10.78, 4.86, 6.23], "O75": [7.97, 2.31, 8.54], "O79": [7.73, 10.21, 10.5], "O80": [1.52, 4.8, 4.74], "O81": [3.58, 8.67, 5.33], "O82": [8.11, -1.03, 8.31], "O83": [6.43, 5.83, 6.67], "O84": [2.52, 1.67, 2.03], "O92": [8.8, 5.23, 8.42], "O93": [8.18, 1.66, 0.74], "O94": [10.46, 9.67, -0.32], "O95": [8.17, 10.42, 5.38], "O97": [1.19, 9.21, 8.72], "O99": [5.4, 3.22, 7.25], "O100": [10.73, 9.62, 6.37], "O102": [6.91, 2.09, 5.19], "O103": [10.47, 11.05, 3.9], "O105": [8.3, 6.81, 1.42], "O106": [3.84, 8.76, 9.52], "Co108": [2.56, 7.99, 3.75]}}, {"charge": "−1", "unpaired_electrons": 4, "carriers": "on or beside the defect", "lowest_of_the_charges_tried_at_fermi_levels": "above 1.38 eV and below 1.92 eV", "formation_energy_in_r2scan_ev": 10.26, "correction_included_in_hse06_ev": 0.25, "bonds_of_the_added_Co": "O at 1.79, O at 1.92, O at 1.93, O at 2.14, O at 2.20 Å", "atoms_with_most_spin": [{"atom": "Co108", "spin": 3.21}, {"atom": "O86", "spin": 0.23, "from_the_added_atom_angstrom": 1.8, "bonds": "Co at 1.79, Hf at 1.99, Hf at 2.24 Å"}, {"atom": "O63", "spin": 0.16, "from_the_added_atom_angstrom": 1.9, "bonds": "Co at 1.92, Hf at 2.03, Hf at 2.25 Å"}, {"atom": "O48", "spin": 0.14, "from_the_added_atom_angstrom": 1.9, "bonds": "Co at 1.93, Hf at 2.21, Hf at 2.22, Hf at 2.28 Å"}], "other_minima": [{"uncorrected_energy_over_this_in_hse06_ev": 0.11, "unpaired_electrons": 4}, {"uncorrected_energy_over_this_in_hse06_ev": 0.38, "unpaired_electrons": 2}, {"uncorrected_energy_over_this_in_hse06_ev": 0.51, "unpaired_electrons": 0}], "unpaired_electrons_tried_in_either_method": [0, 2, 4], "starts": {"HSE06": 5, "r²SCAN": 22}, "largest_force_ev_per_angstrom": 0.03, "relaxed_positions_of_atoms_that_moved_over_0.15_angstrom": {"Hf1": [4.82, 5.38, 3.24], "Hf3": [10.78, 9.12, 4.42], "Hf4": [8.66, 0.62, 9.66], "Hf7": [5.92, 2.98, 9.25], "Hf8": [9.31, 3.49, 7.45], "Hf9": [1.9, 3.32, 8.9], "Hf10": [10.73, 3.9, 4.39], "Hf13": [7.29, 6.66, 8.43], "Hf18": [10.03, 5.97, 1.95], "Hf21": [9.74, 2.73, 1.48], "Hf22": [10.14, 8.99, 8.18], "Hf24": [2.1, 5.59, 0.71], "Hf25": [8.76, 1.16, 4.77], "Hf27": [0.84, -0.15, 7.75], "Hf28": [6.98, 9.49, 6.8], "Hf30": [8.69, 8.56, 0.37], "Hf33": [6.25, 4.0, 5.69], "Hf34": [0.78, 8.76, 1.17], "Hf35": [8.11, 6.46, 5.18], "O37": [10.27, 8.16, 1.72], "O38": [5.72, 1.06, 10.03], "O40": [1.04, 7.46, 5.04], "O41": [0.82, 7.34, 10.5], "O44": [8.97, 8.24, 4.16], "O46": [3.86, 3.12, 9.61], "O47": [5.86, 7.99, 7.68], "O48": [1.24, 9.35, 3.25], "O49": [6.54, 4.94, 9.47], "O50": [1.63, 5.32, 9.38], "O51": [2.89, -0.08, 7.95], "O53": [10.21, 0.09, 8.5], "O54": [3.42, 10.98, 3.62], "O57": [3.62, 6.74, -0.14], "O58": [9.29, 2.62, 3.48], "O59": [4.0, 1.67, 5.57], "O60": [-0.2, 3.69, 8.87], "O62": [5.7, 10.48, 4.74], "O63": [1.62, 6.93, 2.17], "O66": [7.29, 9.3, 1.82], "O67": [4.35, 5.06, 5.45], "O68": [9.96, 2.16, 6.03], "O69": [8.28, 4.36, 5.87], "O72": [10.44, 2.06, -0.37], "O73": [5.51, 10.69, 7.42], "O74": [10.79, 4.88, 6.18], "O75": [8.0, 2.29, 8.62], "O79": [7.68, 10.17, 10.46], "O80": [1.57, 4.82, 4.68], "O81": [3.77, 8.77, 5.81], "O82": [8.09, -1.04, 8.28], "O83": [6.49, 5.87, 6.65], "O84": [2.53, 1.65, 2.06], "O85": [3.5, 4.6, 1.87], "O86": [3.94, 6.99, 4.04], "O87": [1.17, 1.45, 9.02], "O88": [6.68, 5.43, 4.05], "O89": [5.91, 3.71, 0.73], "O90": [3.72, 8.76, 1.9], "O92": [8.81, 5.24, 8.32], "O93": [8.24, 1.58, 0.75], "O94": [10.42, 9.7, -0.38], "O95": [8.21, 10.43, 5.37], "O96": [11.22, 1.34, 1.86], "O97": [1.2, 9.21, 8.67], "O99": [5.6, 3.26, 7.39], "O100": [10.75, 9.61, 6.31], "O102": [6.93, 2.12, 5.16], "O103": [10.51, 11.06, 3.87], "O105": [8.3, 6.81, 1.43], "O106": [3.83, 8.74, 9.49], "Co108": [2.5, 7.93, 3.55]}}, {"charge": "−2", "unpaired_electrons": 3, "carriers": "on or beside the defect", "lowest_of_the_charges_tried_at_fermi_levels": "above 1.92 eV and below 5.13 eV", "formation_energy_in_r2scan_ev": 11.81, "correction_included_in_hse06_ev": 0.71, "bonds_of_the_added_Co": "O at 1.97, O at 2.10, O at 2.14, O at 2.18, O at 2.18 Å", "atoms_with_most_spin": [{"atom": "Co108", "spin": 2.76}], "other_minima": [{"uncorrected_energy_over_this_in_hse06_ev": 0.1, "unpaired_electrons": 3}], "unpaired_electrons_tried_in_either_method": [1, 3], "starts": {"HSE06": 3, "r²SCAN": 16}, "largest_force_ev_per_angstrom": 0.021, "relaxed_positions_of_atoms_that_moved_over_0.15_angstrom": {"Hf1": [4.91, 5.31, 3.31], "Hf7": [5.92, 2.87, 9.35], "Hf33": [6.46, 3.91, 5.88], "O46": [3.88, 3.14, 9.69], "O54": [3.27, 11.02, 3.64], "O59": [4.0, 1.64, 5.63], "O61": [4.54, 3.28, 3.74], "O63": [1.56, 7.0, 2.09], "O81": [3.77, 8.71, 5.77], "O84": [2.35, 1.6, 2.03], "O85": [3.51, 4.62, 1.84], "O89": [5.9, 3.63, 0.79], "O99": [5.66, 3.09, 7.46], "O102": [6.85, 2.19, 4.89], "Co108": [2.57, 8.03, 3.62]}}, {"charge": "−3", "unpaired_electrons": 2, "carriers": "on or beside the defect", "lowest_of_the_charges_tried_at_fermi_levels": "above 5.13 eV", "formation_energy_in_r2scan_ev": 15.6, "correction_included_in_hse06_ev": 1.34, "bonds_of_the_added_Co": "O at 2.11, O at 2.12, O at 2.17, O at 2.20, O at 2.33 Å", "atoms_with_most_spin": [{"atom": "Co108", "spin": 1.98}], "other_minima": [{"uncorrected_energy_over_this_in_hse06_ev": 0.31, "unpaired_electrons": 4, "carriers": "some trapped elsewhere in the film"}], "unpaired_electrons_tried_in_either_method": [0, 2, 4], "starts": {"HSE06": 3, "r²SCAN": 14}, "largest_force_ev_per_angstrom": 0.008, "relaxed_positions_of_atoms_that_moved_over_0.15_angstrom": {"Hf1": [4.86, 5.34, 3.32], "Hf7": [5.92, 2.87, 9.39], "Hf18": [10.09, 6.02, 1.84], "Hf24": [2.02, 5.5, 0.76], "Hf26": [3.69, 10.64, 5.71], "Hf33": [6.43, 3.91, 5.9], "Hf34": [0.7, 8.67, 1.36], "O37": [10.1, 8.12, 1.72], "O40": [0.94, 7.59, 5.12], "O54": [3.21, 11.0, 3.61], "O59": [4.01, 1.63, 5.61], "O61": [4.49, 3.26, 3.67], "O63": [1.24, 6.77, 2.1], "O64": [-0.08, 5.39, 0.37], "O67": [4.55, 4.87, 5.58], "O73": [5.73, 10.54, 7.63], "O81": [3.9, 8.76, 6.0], "O84": [2.34, 1.59, 2.02], "O85": [3.49, 4.64, 1.81], "O86": [4.09, 6.89, 4.17], "O89": [5.91, 3.63, 0.8], "O94": [10.21, 9.76, -0.13], "O99": [5.66, 3.1, 7.49], "O102": [6.83, 2.23, 4.87], "Co108": [2.46, 8.01, 3.4]}}]}